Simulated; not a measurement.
{"formula": "LiCeAgSe3", "space_group": "P2_1/m", "property": "effective masses", "method": {"name": "r²SCAN without spin–orbit coupling or phonons, as the bare bands' conductivity masses, averaged over each edge's carriers at 300 K", "program": "The DFT code and BoltzTraP2 26.3.1"}, "notes": ["A carrier's mass is the harmonic mean over directions.", "The distance to the next band is the least at one k-point, among the states within 0.1 eV of the edge.", "A density-of-states mass gives the effective density of states at 300 K, and can lie under the conductivity mass where a band isn't parabolic.", "Values are capped at 50 mₑ. A heavier mass is only rough, and the interpolation's noise can make it far too light.", "Coordinates of k are in the reciprocal axes of the conventional cell.", "The remaining notes are on the crystal's structure and ground state.", "r²SCAN leaves the 4f electron of trivalent Ce at the Fermi level, which can make an insulator a metal. A partly filled 4f shell has several states in r²SCAN, and a calculation can end in one that is up to 0.1 eV per atom above the lowest.", "r²SCAN puts Cu's and Ag's filled d levels too high, so such a compound's gap is typically 0.6 to 1.1 eV too narrow, and can close."], "caution": "Some of these results are doubtful; see the notes after them.", "structure": {"cell": {"a": 7.497, "b": 3.981, "c": 9.338, "beta": 108.86}, "sites": [["Li", "2e", 0.1782, 0.25, 0.1275], ["Ag", "2e", 0.6213, 0.25, 0.5977], ["Ce", "2e", 0.7358, 0.25, 0.2501], ["Se", "2e", 0.0526, 0.25, 0.8393], ["Se", "2e", 0.2025, 0.25, 0.4992], ["Se", "2e", 0.5654, 0.25, 0.8646]], "relaxed_in": "r²SCAN", "starting_structure": "a calculated one from the Alexandria database"}, "values": {"electron_mass_mₑ": 45, "electron_masses_by_direction_mₑ": {"at 5° from [101]": 31, "along b": 34, "at 8° from [10−1]": "over 50"}, "electron_density_of_states_mass_mₑ": 25, "effective_density_of_conduction_states_at_300_K_per_cm3": 3.1e+21, "conduction_bottom_at": "Γ", "distance_to_the_next_conduction_band_eV": 0.0, "hole_mass_mₑ": 0.46, "hole_masses_by_direction_mₑ": {"along [101]": 0.22, "along b": 0.8, "at 13° from [10−1]": 1.5}, "hole_density_of_states_mass_mₑ": 0.57, "effective_density_of_valence_states_at_300_K_per_cm3": 1.1e+19, "valence_top_at": "Γ", "distance_to_the_next_valence_band_eV": 0.2}, "ground_state": {"method": "r²SCAN", "program": "dft", "energy_above_hull_meV_per_atom": 57, "magnetic_order": "none"}, "notes_on_the_results": {"notes": ["Electrons, whose edge lies at Γ: 31.1 mₑ at 5° from [101], 33.8 along b and 180 at 8° from [10−1], with a harmonic mean of 44.6. Their density-of-states mass, with all bands and valleys, is 24.6 mₑ. At the edge's own wavevector, the next band lies 0.07 eV higher. Among the states within 0.1 eV of the edge, that vertical distance falls to zero.", "With spin–orbit coupling the conduction bottom is at a point near k = (0, 0.33, 0), so the electrons' masses may differ from these.", "The gap of these bands, 0.24 eV, is well under HSE06's with spin–orbit coupling, 0.64, so a light band's mass is probably too light.", "The conduction band may be cerium's 4f, which r²SCAN misplaces.", "The remaining notes are on the crystal's structure and ground state.", "Its Ce comes out tetravalent, with no moment, which is doubtful in a compound without N, O, F or Cl: in our tests Ce was trivalent in all 30 such compounds that had a gap and a measured structure, though most of their formulas ask for that. So the real crystal, if it exists, may have moments on Ce, and then a narrower gap or none, whatever the method's usual error."], "on_the_method": {"known_error": "We have no test on bands as narrow as its electrons', whose masses depend strongly on the functional, and whose real carriers often hop as small polarons."}}, "run_times": {"this_property": ["r²SCAN single point with band energies, 6 runs (12 atoms, 96 k-points): from 10 s (bands at 169 k-points) to 23 s (bands at 320 k-points) on 16 vCPUs, summing to 1.7 min.", "BoltzTraP2, band interpolation and Boltzmann transport (12 atoms, 16 bands, 655 irreducible k-points): 44 s on 4 vCPUs (Intel Xeon).", "Together these used 30 vCPU-minutes."]}}